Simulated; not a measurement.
{"property": "core-level binding energies and their shifts (XPS)", "surface": "bare Ir(111)", "species": "SiMe3(NHSiMe3) (hexamethyldisilazane), adsorbed whole. Its H is near enough to the surface's Ir for a long or partial bond.", "structure_from": "r²SCAN+rVV10 in our DFT code relaxed it, after a search with a learned potential. It's the lowest structure found in which the adsorbate stays whole, but the search also met a lower product of a reaction. In that functional it lies at -0.98 eV from the clean slab and the free adsorbate.", "series": ["Core levels after adsorption of trimethylsilyl compounds, Me3SiX, on bare Ir(111), changing the group X", "Core levels after adsorption of SiMe3(NHSiMe3) on the close-packed faces of bare metals, changing the metal"], "slab": "The slab was cut from the bulk crystal, with 4 atomic layers. The lowest 2 are held at the bulk's places. Here its cell has 64 Ir, 2 Si, 6 C, 19 H and N in all, on 1.02 nm², which makes 0.98 of the added species per nm².", "definition": "A binding energy is the energy that takes one electron out of that atom's core shell, with the other electrons relaxed and the nuclei held, as in the main line of an X-ray photoelectron spectrum (XPS). It counts from the Fermi level. For a shift from a gas, the clean face's work function is added. A shift is this line less the other, so that a positive one is a higher binding energy. Its initial-state part is the change in the depth of the shell's Kohn–Sham level without a hole, and its final-state part is the rest, which is negative where the hole is better screened. Satellites, multiplets and vibrations are left out.", "method": "Plane-wave PAW DFT in VASP 6.6.1, in r²SCAN, RPBE and PBEsol, all on that one structure, with a cutoff of 450 eV, real-space projectors, Gaussian smearing of 0.15 eV, a shifted 3×3 mesh, and the Coulomb kernel cut off across the vacuum. The PAW files are Ir, Si_GW, C, H and N_GW. Each energy is the difference of two self-consistent total energies, with and without the hole (ΔSCF). The hole is spherical and has no spin, and the rest of the core is frozen. The runs have no spin. The electron goes to the Fermi level. Our own classical correction, for a charge and its mirror image with the calculated dipole, takes out the repulsion of the hole's periodic images. Charges are Bader's, from critic2, and count the hole's own. They're only a rough guide to a shift, since a hole makes its atom's basin swell, and the border between two atoms of one element moves easily. So a species' gain of Bader electrons overstates what the hole draws from the slab, most of all where its atom is bonded to the surface. A bond here is a distance within about 0.4 Å of the sum of two covalent radii.", "scale": "The calculation gives only differences, so each functional is made to match one measured line of each element, which no shift depends on: Si 2p3/2 at 107.1 eV in SiH4 gas (our estimate from the 107.3 eV that Ozaki et al., 2016 give for Si 2p, which we take for the doublet's centre); N 1s at 405.52 eV in NH3 gas (as given by Jana and Herbert, 2023); C 1s at 290.84 eV in CH4 gas (as given by Wang and Chong, 2025); Ir 4f7/2 at 60.8 eV from the Fermi level in iridium (as given by the X-Ray Data Booklet).", "known_errors": "Our lab check was on faces of metals, clean and with atoms or small molecules. r²SCAN missed 19 measured shifts of the substrate's own top atoms by 0.07 eV on average, or 20% of their mean size (RPBE by 0.06 eV and PBEsol by 0.06 eV), and by 0.1 at most, and had the right sign in 15 of the 15 of 0.2 eV or more. It missed 34 binding energies by 0.20 eV on average, or 0.05% (RPBE by 0.26 eV and PBEsol by 0.27 eV), and by 0.7 at most. In a change of those from one species or surface to another it missed by 0.29 eV, or 23% of the changes' mean size. That met our own marks. It had no case like this one, with such a species on this sort of substrate, so these values' errors may be larger. On the molecules by which we chose the PAW files, r²SCAN's shifts differed on average from those of all-electron PySCF, whose whole core relaxes, by 0.18 eV for Si (7%; 6 molecules; 0.11 eV in the final-state part alone), 0.04 eV for N (1%; 8 molecules; 0.02 eV in the final-state part alone) and 0.05 eV for C (1%; 10 molecules; 0.03 eV in the final-state part alone). No all-electron calculation has tested the frozen core of Ir. In tests on Al, Cu or Ru, a line moved by 0.02 eV on average and 0.07 at most with the holes twice as far apart, at the same coverage (6 holes, in PBEsol); by 0.01 eV on average and 0.02 at most with a finer k-mesh (6 holes, in PBEsol); by 0.04 eV on average and 0.14 at most with a cutoff of 600 eV and exact projectors (6 holes, in r²SCAN). At the top of a tall species the holes' distance moved one by 0.11 eV. No thicker slab of a metal was tested. No shift of a surface species from a free molecule was checked against measurements, and such a one also has the error of the face's vacuum level. The lines are for this coverage, and include the field of the species in the other cells. In three PBEsol tests outside metals, a quarter of the coverage moved a line by 0.14 to 0.37 eV, or 14 to 27% of the species' change to the vacuum level. A line also depends on its structure: bonds 0.02 Å shorter moved one molecule's Hf 4f by 0.22 eV.", "substrate": {"about": "Its own lines are of a hole in a supercell of 64 atoms of the bulk crystal, at the slab's calculated lattice. The scales' crystals have lattices of their own, so even a pure metal's line can differ a little from the one that sets its scale.", "binding_energy_eV": {"Ir 4f7/2": {"r²SCAN": 60.81, "RPBE": 60.81, "PBEsol": 60.81}}, "clean_face's_work_function_eV": {"r²SCAN": 5.56, "RPBE": 5.35, "PBEsol": 5.64}, "work_function_with_the_species_in_r²SCAN_eV": 4.86}, "lines": [{"line": "Si 2p3/2", "atom": "Si1", "which_is": "Si in SiMe3(NHSiMe3) (which has no bond to the surface), bonded to N and 3 C", "atoms_like_it_with_itself": 2, "bond_lengths_ang": {"N": [1.74], "C": [1.87, 1.87, 1.87]}, "height_over_the_clean_face's_outermost_heavy_atom_ang": 4.2, "binding_energy_eV": {"r²SCAN": 99.73, "RPBE": 99.76, "PBEsol": 99.65}, "shifts": [{"from": "free SiMe3(NHSiMe3)'s Si bonded to N and 3 C", "eV": {"r²SCAN": -0.61, "RPBE": -0.7, "PBEsol": -0.59}, "initial-state_part_in_r²SCAN_eV": 0.83, "final-state_part_in_r²SCAN_eV": -1.44}], "in_r²SCAN": {"bader_charge_without_and_with_the_hole_e": [2.88, 2.18], "species'_gain_of_bader_electrons_with_the_hole": 0.3, "range_of_the_like_atoms'_initial-state_shifts_from_this_one_eV": [0.0, 0.09], "correction_for_the_hole's_images_already_included_eV": -0.23}}, {"line": "N 1s", "atom": "N2", "which_is": "N in SiMe3(NHSiMe3) (which has no bond to the surface), bonded to H and 2 Si", "atoms_like_it_with_itself": 1, "bond_lengths_ang": {"H": [1.02], "Si": [1.73, 1.74]}, "height_over_the_clean_face's_outermost_heavy_atom_ang": 3.6, "binding_energy_eV": {"r²SCAN": 396.74, "RPBE": 396.77, "PBEsol": 396.76}, "shifts": [{"from": "free SiMe3(NHSiMe3)'s N bonded to H and 2 Si", "eV": {"r²SCAN": -0.81, "RPBE": -0.9, "PBEsol": -0.79}, "initial-state_part_in_r²SCAN_eV": 0.92, "final-state_part_in_r²SCAN_eV": -1.73}], "in_r²SCAN": {"bader_charge_without_and_with_the_hole_e": [-1.96, -1.57], "species'_gain_of_bader_electrons_with_the_hole": 0.31, "correction_for_the_hole's_images_already_included_eV": -0.16}}, {"line": "C 1s", "atom": "C3", "which_is": "C in SiMe3(NHSiMe3) (which has no bond to the surface), bonded to 3 H and Si", "atoms_like_it_with_itself": 6, "bond_lengths_ang": {"H": [1.09, 1.09, 1.09], "Si": [1.87]}, "height_over_the_clean_face's_outermost_heavy_atom_ang": 6.0, "doubt": "With a hole in every cell the work function is under 2 eV, so the species probably draws too many electrons. In one such test, putting the holes twice as far apart cut those by 30%, and the line by 0.11 eV.", "binding_energy_eV": {"r²SCAN": 283.78, "RPBE": 283.96, "PBEsol": 283.79}, "shifts": [{"from": "free SiMe3(NHSiMe3)'s C bonded to 3 H and Si", "eV": {"r²SCAN": -0.25, "RPBE": -0.24, "PBEsol": -0.2}, "initial-state_part_in_r²SCAN_eV": 0.77, "final-state_part_in_r²SCAN_eV": -1.02}], "in_r²SCAN": {"bader_charge_without_and_with_the_hole_e": [-0.76, -1.36], "species'_gain_of_bader_electrons_with_the_hole": 0.35, "range_of_the_like_atoms'_initial-state_shifts_from_this_one_eV": [-0.01, 0.36], "correction_for_the_hole's_images_already_included_eV": -0.52}}], "agreement_of_the_functionals": {"shifts_whose_sign_they_agree_on": 3, "shifts_whose_sign_they_disagree_on": 0, "their_mean_span": "0.09 eV, or 16% of the shifts' mean size"}, "structure": {"about": "In Å, with z along the outward normal. The atoms with lines are numbered, and the rest of the species and the slab's nearest atoms follow.", "cell_ang": [[10.844, 0.0, 0.0], [-5.422, 9.391, 0.0], [0.0, 0.0, 24.0]], "atoms": ["Si1 0.00 0.00 0.00", "N2 1.21 -1.13 -0.53", "C3 -0.11 0.05 1.87", "C 0.34 1.73 -0.62", "H 0.32 1.73 -1.73", "H -0.41 2.45 -0.29", "H 1.32 2.10 -0.32", "C -1.63 -0.59 -0.69", "H -1.55 -0.72 -1.78", "H -2.44 0.13 -0.53", "H -1.93 -1.56 -0.28", "H 0.77 0.51 2.33", "H -0.24 -0.94 2.29", "H -0.98 0.66 2.15", "C 4.08 -0.47 -1.03", "Si 2.83 -1.49 -0.06", "C 3.10 -1.10 1.75", "C 3.16 -3.29 -0.42", "H 4.01 -0.87 -2.07", "H 5.12 -0.61 -0.72", "H 3.85 0.59 -1.06", "H 3.04 -0.03 1.96", "H 2.38 -1.62 2.39", "H 4.10 -1.43 2.04", "H 4.22 -3.55 -0.28", "H 2.91 -3.52 -1.46", "H 2.56 -3.95 0.21", "H 0.92 -1.65 -1.36", "Ir 4.13 -0.60 -4.16", "Ir 9.55 -0.60 -4.17", "Ir 5.49 -7.64 -4.17", "Ir 2.77 -2.95 -4.18", "Ir 12.26 -0.60 -4.17", "Ir 0.06 -2.95 -4.18", "Ir 5.49 -2.96 -4.18", "Ir 6.84 -0.60 -4.18", "Ir 8.19 -2.95 -4.18", "Ir 4.13 -5.29 -4.18", "Ir 8.20 -7.64 -4.18", "Ir 1.42 -5.30 -4.18", "Ir 6.84 -5.29 -4.18"]}, "run_times": ["the ground state of a slab in VASP, in PBEsol and then RPBE and then r²SCAN (92 atoms): 3,345 s on 16 vCPUs (AMD EPYC).", "a core hole of a slab in VASP, in PBEsol and then RPBE and then r²SCAN, 3 runs (92 atoms): 2,458 to 3,593 s each on 16 vCPUs (AMD EPYC, Intel Xeon)."]}